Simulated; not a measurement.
{"formula": "C6H2PO2F5", "space_group": "P2_1", "property": "point defect", "of": {"defect": "F vacancy", "site": ["F", "2a", 0.214, 0.455, 0.244]}, "method": {"name": "r²SCAN+rVV10 supercell at one k-point, searched from several starting structures in PBEsol, corrected for its size, and set against HSE06's band edges", "program": "VASP 6.6.1, with our DFT code for the band edges and the permittivity, our DFT code for the search for higher spins, and pydefect 0.10.1 for the correction", "known_error": "Seven anion vacancies' levels were 0.6 eV from measured ones on average; formation energies were 0.5 eV off for Schottky and Frenkel pairs, nearly all in halides, and a like calculation of neutral oxygen vacancies was 0.8 eV off."}, "notes": ["Charges from +3 to −1 were calculated, in a supercell of 128 atoms whose images lie 11.9 Å apart. There, at one mean-value k-point, away from Γ, VASP relaxed eleven defect structures with PBEsol, and then, with r²SCAN+rVV10, the best at each charge that the defect held. A relaxation stops, often at its first step in the second functional, once it is predicted to gain under 4 meV more in the first or 8 meV in the second, and that gain is counted. One that runs out of steps may have up to 50 meV left. The size correction (after Kumagai and Oba) uses a static permittivity of 2.8 to 3.5 by axis. Of three sites it is on the one that is lowest at a charge of +1, by 0.05 and 0.08 eV in PBEsol. Its other charges were started only there, and on another site its levels may differ. Of the five sites that F has, only three were calculated.", "The remaining notes are on the crystal's structure and ground state.", "In a crystal of molecules, the gap in r²SCAN+rVV10 was typically 35 to 45% narrower than by G₀W₀ in our tests."], "caution": "Some of these results are doubtful; see the notes after them.", "values": {"host_band_gap_eV": 5.04, "stable_charges": null, "transition_levels": [{"charges": "0/-1", "above_valence_band_eV": 3.08, "below_conduction_band_eV": 1.96}], "formation_energy_with_fermi_level_at_valence_band_top_eV": {"0": 1.52, "-1": 4.6}, "formation_energy_with_fermi_level_in_mid_gap_eV": 1.52, "growth_for_these_energies": {"favours_the_defect": "most", "chemical_potentials_from_elements_at_0_K_eV": {"F": -2.89}, "in_equilibrium_with": ["the phases into which the crystal would decompose, in its place", "elemental C", "solid CO₂ from the Materials Project", "solid POF₃ from Alexandria", "solid (H₃O)PF₆ (structure by analogy)", "solid HPO₃ from our own calculations"]}, "opposite_growth": {"chemical_potentials_from_elements_at_0_K_eV": {"F": -2.83}, "in_equilibrium_with": ["the phases into which the crystal would decompose, in its place", "elemental C", "solid CO₂ from the Materials Project", "solid POF₃ from Alexandria", "solid PF₅ from the Materials Project"], "adds_to_formation_energy_eV": 0.05}, "unpaired_electrons": {"0": 1, "-1": 0}, "capture_of_a_carrier": {"charge_before": -1, "captures": "hole", "zero_phonon_line_eV": 3.08, "relaxation_energy_eV": 0.71, "mean_phonon_energy_meV": 121, "huang_rhys_factor": null, "classical_barrier_to_nonradiative_capture_eV": null, "emission_peak_if_radiative_eV": 2.37, "emission_width_at_300_K_eV": 0.7}}, "structure": {"cell": {"a": 5.934, "b": 5.814, "c": 10.704, "beta": 93.9}, "sites": [["C", "2a", 0.0971, 0, 0.3838], ["C", "2a", 0.1105, 0.1921, 0.7899], ["C", "2a", 0.1014, 0.6468, 0.2688], ["C", "2a", 0.116, 0.5479, 0.671], ["C", "2a", 0.216, 0.3946, 0.7565], ["C", "2a", 0.2062, 0.7979, 0.3543], ["H", "2a", 0.1, 0.2289, 0.0557], ["H", "2a", 0.472, 0.0007, 0.8872], ["P", "2a", 0.2457, 0.0184, 0.9137], ["O", "2a", 0.1363, 0.7888, 0.9229], ["O", "2a", 0.2561, 0.1721, 0.0327], ["F", "2a", 0.1966, 0.1471, 0.4644], ["F", "2a", 0.2199, 0.7426, 0.643], ["F", "2a", 0.214, 0.455, 0.244], ["F", "2a", 0.42, 0.4458, 0.8088], ["F", "2a", 0.4102, 0.7513, 0.4072]], "relaxed_in": "r²SCAN+rVV10", "starting_structure": "a calculated one from the Materials Cloud three-dimensional crystals database, as copied in the data set Massive Atomic Diversity"}, "ground_state": {"method": "r²SCAN+rVV10", "program": "our DFT code", "energy_above_hull_meV_per_atom": 462, "magnetic_order": "none"}, "notes_on_the_results": {"notes": ["Aligned by the mean electrostatic potential, HSE06's valence-band top lies 0.55 eV below r²SCAN+rVV10's, and its conduction-band bottom 0.34 eV above r²SCAN+rVV10's, whose gap is 4.15 eV with the supercell's settings. Unless it is said below, a deep level stays put while those edges move, so its depth changes by that edge's shift.", "At a charge of 0, with one unpaired electron and 71% of the atoms' spin on one C, its nearest C (at first 1.34 Å away) moves about 0.1 Å inwards. At a charge of −1, its nearest C (at first 1.34 Å away) moves about 0.35 Å inwards.", "These energies put the crystal 462 meV per atom above its competing phases of other formulas, so it is taken as level with them, which narrows the chemical potentials' range or fixes them.", "Where a closed shell's last filled and first empty orbitals lay close in energy and were at least partly localised, our DFT code relaxed it in r²SCAN+rVV10 both without spin and as a triplet. For the charge of +1, where they lay 0.04 eV apart, the triplet puts a hole into the valence band, and so isn't counted as a state of the defect; its total energy is 0.67 eV lower than the closed shell's. With the true, wider gap the defect might hold such a triplet, so the spin at +1 is unsure in r²SCAN+rVV10. No state with opposed spins and no net moment was sought.", "For the charge of +1 the higher spin is passed over only for how its spread carriers are counted. With the true, wider gap the defect might hold them otherwise than in r²SCAN+rVV10, and that spin might then be the lower. So the energy at a charge of +1 turns on that, and isn't settled. That leaves the list of stable charges unsettled.", "At a charge of −1 the defect can capture a hole from the valence-band top, which frees 3.08 eV. The atoms then move, by 3.0 amu^½ Å in mass-weighted distance, and give 0.71 eV to phonons, so the emission peaks at 2.37 eV. Of that relaxation, 0.17 eV is the correction for the cell's size, mostly for the ions' polarisation beyond it. The motion and its forces are only those within the cell. By the forces that set off that motion, the phonons' mean energy is 121 meV. That makes the band 0.69 eV wide at half its height in the cold, and 0.70 eV at 300 K. The classical barrier to capture and the Huang–Rhys factor are too sensitive to the small forces that were left on the initial structure to be given. Any error in HSE06's gap passes into these energies. Stiff modes rule the phonons' mean energy, and far softer ones the atoms' motion, so a Huang–Rhys factor made from that energy couldn't be trusted. The hole is taken from its band's edge, though by this method it first traps itself in this crystal, by 0.43 eV, which would lower the zero-phonon line by as much. In our tests in GaN, this method's emission peaks were 0.15 to 0.9 eV too low.", "This method gives each carrier all of its band edge's move from r²SCAN to HSE06, or none of it, though a carrier may really take a part. Carriers that several atoms near the defect share are given none, which may leave the calculated state too low at a charge of +1. So the energy at a charge of +1 turns on that, and isn't settled.", "These numbers aren't settled, and are only for information. The charges that came out stable are 0 and −1. With the Fermi level at the valence-band top, the formation energy came out at 2.15 eV at a charge of +1.", "F₂, H₂ and O₂ are taken as no richer than at 1000 K and 1 bar, and all else is at 0 K. With the Fermi level less than 0.44 eV below the conduction-band bottom its energy is below zero, so it would form until it had pushed the Fermi level back. No growth is in equilibrium with so unstable a crystal. Its own atoms' chemical potentials are on average 0.46 eV higher than those that are used, and one element's may be many times that, which would shift the formation energies, but not the levels.", "HSE06 often makes so wide a gap too narrow, by a few tenths of an eV or, in the widest, by over 2 eV, so levels may lie further from one edge or both than is given, and one just inside the true gap may be missed. The edges' error also passes into the formation energies of charged states, and of those with a shallow or localised carrier."]}, "run_times": {"this_property": ["Our DFT code, r²SCAN single point (32 atoms, 36 k-points): 25 s on 4 vCPUs (AMD EPYC).", "Our DFT code, r²SCAN single point (32 atoms, 120 k-points): 19 s on 16 vCPUs (AMD EPYC).", "Our DFT code, r²SCAN single point with band energies, 3 runs (32 atoms): from 14 s (36 k-points, bands at 28 k-points) to 31 s (36 k-points, bands at 85 k-points) on 16 vCPUs, summing to 60 s.", "Our DFT code, HSE06 single point with band energies (32 atoms, 18 k-points, bands at 3 k-points): 2.2 min on 16 vCPUs (Intel Xeon).", "Our DFT code, r²SCAN DFPT Γ-point phonons, permittivity and Born charges with their ground state (32 atoms, 36 k-points, further k-points of its own for the field's response): 2.4 min on 16 vCPUs (Intel Xeon).", "pydefect, finite-size charge corrections, 12 runs: 2 to 4 s each on 4 vCPUs, summing to 30 s.", "Our DFT code, r²SCAN+rVV10 relaxation of a supercell's atoms, to compare its spins, 2 runs (127 atoms, 1 k-point): 4.8 min (4 steps) and 24 min (spin-polarised, 9 steps) on 4 vCPUs (Intel Xeon).", "Its runs, timed or not, include those on the perfect crystal, and any on an element, but not those behind its hull of competing phases."]}}